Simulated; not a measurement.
{"step": "AlH3I* + Cu* → AlH2I* + CuH*", "face": "θ-CuAl₂(001)", "about": "Part of a network of reactions for the thermal atomic layer deposition of CuAl2 on itself. The slab was cut from the crystal at rev-vdW-DF2's lattice (a = 6.044, c = 4.870 Å), and is 7.1 Å thick, with its lowest 55% of atoms held and Al outermost. In rev-vdW-DF2 it had the lowest surface energy of 29 endings of 9 low-index faces that aren't polar, each in its smallest cell, at chemical potentials midway between those of the film's equilibria with its two neighbouring solids. In rev-vdW-DF2's tests of this slab with Cl, CO and an adatom, a finer k-mesh than the energies' moved an energy of adsorption by up to 0.07 eV (5.8%), a wider cell (where the site was the same) by 0.02 eV (1.8%), and more held layers by 0.10 eV (8.0%), where the percentages are of those energies' mean size. The film is taken to be this form of the crystal, though it may grow in another, or be amorphous.", "method": "Plane-wave PAW DFT in our DFT code. rev-vdW-DF2 made the structures and vibrations, from starts that learned potentials proposed, and r²SCAN+rVV10, optB88-vdW and RPBE are single points on those structures. optB88-vdW is close kin to rev-vdW-DF2, so their agreement shows little, and RPBE has no dispersion, so it binds large fragments too weakly. A star marks what is adsorbed. Each fragment is alone in its cell on a clean face, where a film that grows is crowded and rough. Energies are electronic, with no zero-point energy unless they say so. The slab is Al64Cu24, with its lowest 48 atoms held, in a cell of 1.46 nm² by 25 Å, with a dipole correction. Its k-mesh is 3×3 for structures and 3×3 for energies, which are extrapolated from a Gaussian smearing of 0.2 eV. Each energy had a search for lower electronic states. rev-vdW-DF2's also tested for a magnet, and the other methods have spin only where it found one. Wavenumbers are with the slab held still, so by the reduced mass the stretch of a bond to one of its atoms is too low, by up to about half where that atom is much the lighter. Reactants and products are each at their lowest found, and apart, from runs that aren't among those timed here. Atoms count as bonded within 1.22 times the sum of their covalent radii plus 0.1 Å, and hollows of different stacking aren't told apart.", "search": "The learned potential PET-MAD began 18 scans and 40 guesses with the bonds half made, and refined the lowest, which it also tried at 24 other places. Another learned potential climbed from 32 copies of the lowest tops. DFT tried 2 of the lowest paths, and a lower one may exist. Moves between sites and conformers are taken to be faster than the step. One calculator jumped between all these structures, which is the likely cause of any warning on its trajectory's energy.", "known_errors": ["Against 15 barriers of small molecules on Ru, Rh, Ir and NiAl, derived from measurements (three are those of functionals that match molecular beams, one of them RPBE), the mean absolute error was 0.41 eV (46% of the mean size) in rev-vdW-DF2, 0.50 (55%) in r²SCAN+rVV10, 0.35 (39%) in optB88-vdW and 0.16 (18%) in RPBE. On average rev-vdW-DF2 put the 7 from the gas 0.56 eV (77%) too low, the 5 splittings on the surface 0.29 eV (31%) too low and the 3 recombinations 0.28 eV (22%) too high. In rev-vdW-DF2, 29 differences between them of over 0.2 eV (0.87 on average) were 58% off, and 86% had the right sign. So rev-vdW-DF2 missed our pass mark (0.2 eV and 25%, with differences under 50% off and 85% right in sign). RPBE met it. Trends between faces are barely tested. No measured case had a halogen, a precursor or a large ligand, or was on Mo or a silicide.", "In all 26 whole reactions that were checked against tabulated enthalpies (of metal halides, carbonyls and RuO₄), all four methods put the way from the gaseous precursor to the film too far uphill, by a mean 1.6 to 1.9 eV a molecule (47% to 57% of the mean size). Their spread doesn't show this error, and how it's shared among the steps is unknown.", "A random 162 steps were searched again on PET-MAD alone, about three times as hard and from another seed. In rev-vdW-DF2 its top was over 0.1 eV lower (about 14% of a typical barrier) in 24, and that much higher in 11. Only 10 of the lower ones were converged saddles that lead to the products, and those were at most 0.5 eV lower.", "As a test of the program alone, VASP made r²SCAN+rVV10 single points on the same structures for 1099 steps of smaller fragments without spin. Its barriers differed from our DFT code's by a mean 0.004 eV (0.6% of their mean size), and by at most 0.03."], "outcome": "The top is a saddle that was converged on DFT's forces, with a negative curvature along its mode. DFT relaxations from its two sides gave the structures before and after it. Those could stop at 0.05 eV/Å, so either may be a shelf and no true minimum.", "top_above_the_reactants_eV": {"rev-vdW-DF2": 0.28, "r²SCAN+rVV10": 0.47, "optB88-vdW": 0.34, "RPBE": 0.19, "range": "0.28 eV, 87% of their mean size (0.19 eV without RPBE)"}, "reaction_energy_eV": {"rev-vdW-DF2": 0.08, "r²SCAN+rVV10": 0.32, "optB88-vdW": 0.12, "RPBE": -0.06, "range": "0.38 eV, 262% of their mean size (0.24 eV without RPBE)", "signs": "differ, but only by RPBE's"}, "rates": {"about": "By transition-state theory, at kT/h over the highest in free energy of the top and the two sides, with no tunnelling, diffusion or count of equivalent paths. Where two fragments meet, a constant is per site, and is to be multiplied by both coverages. The adsorbate's atoms vibrate harmonically on a rigid slab, with imaginary modes and those under 50 cm⁻¹ raised to that, which understates the entropy of what is loosely bound.", "°C": [200, 300, 400], "forward": {"rev-vdW-DF2_zero_point_change_to_the_top_eV": -0.08, "rev-vdW-DF2_prefactor_over_the_top_at_300_°C_per_s": "1.1e+13", "log10_rate_constant_per_s": {"rev-vdW-DF2": [10.8, 11.3, 11.6], "r²SCAN+rVV10": [8.8, 9.6, 10.2], "optB88-vdW": [10.2, 10.8, 11.2], "RPBE": [11.7, 12.0, 12.2], "range": [2.9, 2.4, 2.0], "range_without_RPBE": [2.0, 1.7, 1.4]}}, "backward": {"rev-vdW-DF2_zero_point_change_to_the_top_eV": -0.05, "rev-vdW-DF2_prefactor_over_the_top_at_300_°C_per_s": "5.8e+12", "log10_rate_constant_per_s": {"rev-vdW-DF2": [11.0, 11.4, 11.6], "r²SCAN+rVV10": [11.6, 11.8, 12.0], "optB88-vdW": [10.8, 11.2, 11.5], "RPBE": [10.5, 11.0, 11.3], "range": [1.1, 0.8, 0.7], "range_without_RPBE": [0.8, 0.6, 0.5]}}}, "in_rev-vdW-DF2": {"apart": {"AlH3I*": "Al to 4 Al and 1 Cu; H to 1 Al (×3); I to 1 Al", "Cu*": "Cu to 4 Al and 2 Cu", "AlH2I*": "Al to 4 Al and 1 Cu; H to 1 Al (×2); I to 1 Al", "CuH*": "Cu to 4 Al and 1 Cu; H to 1 Al"}, "along_the_path": {"before": {"eV_against_the_top_on_the_structures_mesh": -0.03, "parting_Al1–H3_Å": 1.79, "forming_H3–Cu6_Å": 2.67, "bonded": "Al to 4 Al and 1 Cu; H to 1 Al (×3); I to 1 Al; Cu to 4 Al and 1 Cu"}, "top": {"eV_against_the_top_on_the_structures_mesh": 0.0, "parting_Al1–H3_Å": 1.98, "forming_H3–Cu6_Å": 2.07, "bonded": "Al to 4 Al and 1 Cu; H to 1 Al (×3); I to 1 Al; Cu to 4 Al and 1 Cu"}, "after": {"eV_against_the_top_on_the_structures_mesh": -0.07, "parting_Al1–H3_Å": 2.94, "forming_H3–Cu6_Å": 1.66, "bonded": "Al to 4 Al and 1 Cu; H to 1 Al (×3); Cu to 4 Al and 1 Cu"}}, "at_the_top": {"bonds_to_the_slab_Å": {"Al1–Cu(s)": [2.5], "Al1–Al(s)": [2.76, 2.76, 2.8, 2.94], "H2–Al(s)": [1.85], "H3–Al(s)": [1.79], "H4–Al(s)": [1.76], "I5–Al(s)": [3.04], "Cu6–Cu(s)": [2.42], "Cu6–Al(s)": [2.49, 2.53, 2.54, 2.56]}, "own_bonds_Å": {"Al1–H2": 1.71, "Al1–H3": 1.98, "Al1–H4": 1.77, "Al1–I5": 2.65}, "bader_charge_e": -1.86, "bader_charges_e": {"Al1": 1.92, "H2": -0.81, "H3": -0.74, "H4": -0.82, "I5": -0.69, "Cu6": -0.73}, "work_function_eV": {"clean": 4.06, "with_it": 4.31}, "d_band_centre_of_the_bonded_atoms_when_clean_eV": -3.8, "largest_move_of_a_slab_atom_Å": 0.36, "wavenumbers_cm-1": "105i 36 50 81 112 158 199 222 244 298 538 628 721 913 1149 1168 1231 1356", "structure_Å": "Al1 0.00 0.00 1.59; H2 0.96 1.40 1.83; H3 -1.52 1.27 1.68; H4 1.43 -1.03 1.79; I5 -1.41 -1.72 3.05; Cu6 -2.81 2.85 1.33; Cu(s) 0.00 -0.13 -0.90; Al(s) 1.08 2.05 0.11; Al(s) 2.11 -1.17 0.17; Al(s) -2.15 0.81 0.06; Al(s) -1.04 -2.30 0.09; Cu(s) -2.95 2.88 -1.09; Al(s) -4.90 1.83 0.26; Al(s) -3.96 4.85 0.26; Al(s) -0.86 3.89 0.09"}}, "doubts": ["Some of these results are doubtful; see the notes after them."], "notes_on_the_results": {"doubts": ["Cu* moves distant atoms of the slab by up to 0.63 Å, so its energy may include a change of the face itself."]}, "run_times": ["a search for a fragment's poses with the learned potential PET-MAD (93 atoms): 293 s on 16 vCPUs (AMD EPYC).", "a search for a step's saddles with the learned potential PET-MAD (94 atoms): 2,361 s on 16 vCPUs (AMD EPYC).", "rev-vdW-DF2 search for a saddle and its ends in our DFT code, with the learned potential PET-MAD choosing the steps (94 atoms): 910 s on 16 vCPUs (AMD EPYC).", "rev-vdW-DF2 relaxation of a slab in our DFT code (88 atoms): 45 s on 16 vCPUs (AMD EPYC).", "rev-vdW-DF2 single point on a slab in our DFT code, with a search for lower electronic states, 3 runs (88 to 94 atoms): 29 to 309 s each on 16 vCPUs (AMD EPYC).", "r²SCAN+rVV10 single point on a slab in our DFT code, with a search for lower electronic states, 2 runs (88 to 94 atoms): 112 to 121 s each on 16 vCPUs (AMD EPYC).", "optB88-vdW single point on a slab in our DFT code, with a search for lower electronic states, 2 runs (88 to 94 atoms): 32 to 53 s each on 16 vCPUs (AMD EPYC).", "RPBE single point on a slab in our DFT code, with a search for lower electronic states, 2 runs (88 to 94 atoms): 34 to 37 s each on 16 vCPUs (AMD EPYC).", "searches for saddles and their ends with a learned potential, and not DFT (94 atoms): 12 s on one shared H100.", "rev-vdW-DF2 force constants of an adsorbate by finite differences in our DFT code (94 atoms): 1,088 s on 16 vCPUs (AMD EPYC)."]}